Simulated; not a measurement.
{"property": "capture of carriers at a defect's level", "host": "silicon", "formula": "Si", "space_group": "Fd-3m", "defect": "Cd on a site of Si", "symbol": "Cd_Si", "level": "(+1/0)", "series": ["Capture at the levels of Cd_Si in silicon", "Capture at the (+1/0) level of Cd_Si in silicon, alone and with a neighbouring defect", "Capture at the (+1/0) level of defects on a site of Si in silicon", "Capture at the (+1/0) level of Cd on a group-IV site, in several hosts"], "method": "Every value is calculated by DFT, and not measured, in our plane-wave PAW DFT code. Each is under its method's name: the screened hybrid HSE06; DD-r²SCAN, which is r²SCAN with a share of 1/ε∞ = 0.089 of unscreened exact exchange; the middle-range hybrid HISS; or plain r²SCAN, whose gap is too narrow. The cell has 216 sites, on r²SCAN's lattice, with a shifted 2×2×2 k-mesh and smooth cutoffs centred on 300 eV (HSE06 and HISS) and 390 eV (DD-r²SCAN and r²SCAN). Each charge's start came from a search of many sites, shapes and spins in r²SCAN and HSE06. HSE06 relaxed those starts. To find two states that a downhill path joins, one charge's structure is then given the other charge and relaxed. Each method relaxed both states at those spins, and followed each along the line through the minima, with closed shells kept unpolarised. Lower electronic states were searched for at both minima's structures, and not at the other points. The points take a looser SCF tolerance than the default, which moved a test's energy by under 0.2 meV. Where the carrier leaves its orbital on the defect, the difference of the two curves is extended as a straight line. Levels have Kumagai and Oba's correction (Phys. Rev. B 89, 195205), and count from that method's own band edges. Cross-sections follow Alkauskas, Yan and Van de Walle (Phys. Rev. B 90, 075202), on each method's anharmonic curves. All take HSE06's electron–phonon coupling with the bands within 26 meV of the edge, uncorrected for the cell's charge, and a point charge's Sommerfeld factor at HSE06's harmonic mean mass. That analysis is by our own code. There is no spin–orbit coupling, dispersion term, vibrational entropy or narrowing of the gap by vibrations.", "lab_check": {"result": "This kind missed most of the marks that were set before it was compared with measurements. Only its levels passed. The figures are HSE06's, mostly for Si, Ge and GaN, and no gate oxide or silicon nitride was checked.", "levels": "Passed in HSE06 and DD-r²SCAN, and missed in the other two. 55 of 57 were found, and missed by 0.13 eV on average (10% of the gap), and by up to 0.67. DD-r²SCAN's missed by 0.13, HISS's by 0.18 and r²SCAN's by 0.28. Differences within a host missed by 0.14 eV, which is 90% of their mean size, though those over 0.2 eV had the right sign in 93% of pairs. The only three in oxides (Ga₂O₃ and ZnO) were all about 0.4 eV too shallow (34 to 71% of their depth). HSE06's gaps of GaN and AlN are 8% too narrow, and the other hybrids' 5 to 16% too wide. Oxides' gaps may be further off.", "relaxation_energies": "Missed. 20 were too large by 0.17 eV on average (53% of the measured mean), as an offset and not a factor, and the other hybrids' were larger still. In GaN about 0.07 eV of that comes from how the measured ones are defined. Changes within a host were good to 28%, and those over 0.1 eV had the right sign in 96% of pairs. Ten phonon energies were 37% too low, largely as they leave out the ions beyond the cell.", "light": "Missed. All 16 energies were too low, by 0.45 eV on average (17%; DD-r²SCAN's missed by 12% and HISS's by 11%) and by up to 1.3 in ZnO, though changes over 0.2 eV within a host all had the right sign. Ten widths in GaN were within 11% on average, but their order was unreliable.", "cross_sections": "Missed badly. 30 of 44 got a value. The 16 that release under three times their relaxation energy were off by a median factor of 10, and by up to 10⁵. The other 14 were off by a median factor of about 6,000, and by up to 10¹⁰ or more, nearly all too low, as were all 7 at attractive centres.", "barriers": "Missed. The cross-sections' own had a value for only 11, which missed by 0.02 eV on average, or as much as their size. Of the 16 classical barriers on the curves, 8 were under 0.1 eV, and the rest were 0.12 to 2.3 eV. So a high barrier or a small cross-section here doesn't show that the real capture is slow."}, "known_error": "A random sample, of 69 levels of 25 defects, was repeated in HSE06 in a cell about twice as large, at one k-point. In gaps over 2 eV the levels moved by 0.3% of the gap on average, the relaxation energies by 1.5% of their mean and the barriers by 5% of theirs. In narrower gaps those were 1.3%, 7% and 27%, the last mostly in a few cases. Cross-sections typically moved under twofold, but at worst by over 10⁵ (in Ge). By the later, fuller set of those repeats, about one in nine distances between the minima, and one in seven Huang–Rhys factors, moved by 10% or more. Searching 26 crossings in all coordinates changed their barriers by about 20% of their mean, and lowered 5 by over 0.1 eV. In a small cell, VASP's HSE06 repeated 172 sums of the two relaxation energies to 0.3% of their mean in the wider gaps, and to 0.5% in the narrower. In one more it ended in another electronic state, and was 55% higher. A barrier that rests on an extended curve is rough. Searching 47 defects again, with three times the random moves, found a state that was over 0.1 eV lower at 5 of their 154 stable charges (3%), all in oxides.", "definitions": "Q is the mass-weighted distance along the straight line from the higher charge's minimum (x = 0) to the lower's (x = 1). A charge's relaxation energy is its energy at the other's structure above its own minimum. Its phonon energy is from the cell's curvature along Q about that minimum, and its Huang–Rhys factor counts the phonons in its relaxation. A barrier on the curves is the least classical energy at which the two states meet, with the carrier at its band's edge. Tunnelling or a crossing off the line can make a real activation energy far lower, and a repulsive centre's field adds to it. Marcus's is (released − λ)²/4λ, for the mean relaxation energy λ, where the two are within twofold. A capture is inverted if it releases more than the final charge's relaxation energy. Light's energies are vertical ones, between the level and that band's edge. They're given where they lie in the gap and both charges keep the carrier on the defect, and don't show that it glows. A width is at half height, for a Gaussian. It takes one vibration along the line for all those in the cell, and so is narrower than they would give wherever soft and stiff ones both take part. A cross-section is for direct capture by many phonons alone, into one final structure, and is the coefficient over √(3kT/m), with the density-of-states mass. It leaves out capture through excited or hydrogen-like states, other vibrations, Auger capture and light, so a real one can be far larger. The carrier is taken to be in its band, though many oxides trap holes by themselves. A host's atom between the sites, with an empty site beside it, has sometimes just swung aside by about 1 Å, with its bonds whole. A small v is a vacancy.", "notes_with_values_in_HSE06_unless_they_name_another_method": ["Some of these results are doubtful; see the notes after them."], "band_gap_eV": {"HSE06": 1.14, "DD-r²SCAN": 1.15, "HISS": 1.42, "r²SCAN": 0.77}, "level_above_valence_band_eV": {"HSE06": 0.18, "DD-r²SCAN": 0.18, "HISS": 0.32, "r²SCAN": 0.0}, "distance_between_the_minima_u½Å": {"HSE06": 1.46, "DD-r²SCAN": 1.4, "HISS": 1.54, "r²SCAN": 0.58}, "longest_move_of_an_atom_Å": {"HSE06": 0.09, "DD-r²SCAN": 0.09, "HISS": 0.1, "r²SCAN": 0.04}, "states": [{"charge": 1, "net_spin_μB": 3, "structure_in_HSE06": "One Cd lies on a 4-fold site of Si, with 4 Si at 2.59 Å.", "relaxation_energy_eV": {"HSE06": 0.12, "DD-r²SCAN": 0.12, "HISS": 0.16, "r²SCAN": 0.04}, "phonon_energy_meV": {"HSE06": 22, "DD-r²SCAN": 22, "HISS": 23, "r²SCAN": 31}, "Huang_Rhys_factor": {"HSE06": 5.6, "DD-r²SCAN": 5.2, "HISS": 6.8, "r²SCAN": 1.3}}, {"charge": 0, "net_spin_μB": 2, "structure_in_HSE06": "One Cd lies on a 4-fold site of Si, with 4 Si at 2.47 to 2.60 Å.", "relaxation_energy_eV": {"HSE06": 0.13, "DD-r²SCAN": 0.13, "HISS": 0.16, "r²SCAN": 0.04}, "phonon_energy_meV": {"HSE06": 23, "DD-r²SCAN": 23, "HISS": 25, "r²SCAN": 33}, "Huang_Rhys_factor": {"HSE06": 5.5, "DD-r²SCAN": 5.3, "HISS": 6.4, "r²SCAN": 1.3}}], "electron_capture": {"reaction": "Cd_Si(+1) + e⁻ → Cd_Si(0)", "centre": "attractive", "energy_released_eV": {"HSE06": 0.95, "DD-r²SCAN": 0.97, "HISS": 1.1, "r²SCAN": 0.78}, "barrier_rests_on_an_extended_curve_in": "HSE06, DD-r²SCAN and HISS", "barrier_on_the_curves_eV": {"HSE06": 1.43, "DD-r²SCAN": 1.25, "HISS": 1.14, "r²SCAN": "over 2.5"}, "Marcus's_barrier_eV": {"HSE06": 1.38, "DD-r²SCAN": 1.5, "HISS": 1.4, "r²SCAN": "over 2.5"}, "emitted_light_eV": {"HSE06": 0.83, "DD-r²SCAN": 0.85, "HISS": 0.94, "r²SCAN": 0.74}, "its_width_at_0_K_eV": {"HSE06": 0.11, "DD-r²SCAN": 0.13, "r²SCAN": 0.09}, "absorbed_light_that_frees_the_carrier_eV": {"HSE06": 1.08, "DD-r²SCAN": 1.09, "HISS": 1.26}, "doubts_on_the_cross_section": "In HSE06 the capture releases over three times its relaxation energy, where one vibration gives far too little, and other routes usually take over. An attractive centre often captures much faster through its hydrogen-like states.", "direct_multiphonon_cross_section_at_300_K_cm²": {"HSE06": "under 1e-24", "DD-r²SCAN": "under 1e-24", "HISS": "under 1e-24", "r²SCAN": "under 1e-24"}, "in_HSE06": {"coupling_eV_per_u½Å": 0.0043, "coupling_taken_at": "Cd_Si(0)", "Sommerfeld_factor_at_300_K": 7.4}}, "hole_capture": {"reaction": "Cd_Si(0) + h⁺ → Cd_Si(+1)", "centre": "neutral", "energy_released_eV": {"HSE06": 0.18, "DD-r²SCAN": 0.18, "HISS": 0.32, "r²SCAN": 0.0}, "barrier_rests_on_an_extended_curve_in": "HSE06, DD-r²SCAN and HISS", "barrier_on_the_curves_eV": {"HSE06": 0.01, "DD-r²SCAN": 0.01, "HISS": 0.04, "r²SCAN": 0.01}, "Marcus's_barrier_eV": {"HSE06": 0.01, "DD-r²SCAN": 0.01, "HISS": 0.04, "r²SCAN": 0.01}, "emitted_light_eV": {"HSE06": 0.06, "DD-r²SCAN": 0.06, "HISS": 0.16}, "absorbed_light_that_frees_the_carrier_eV": {"HSE06": 0.31, "DD-r²SCAN": 0.3, "HISS": 0.47}, "no_cross_section": "No usable electron–phonon coupling was obtained."}, "agreement_between_methods": {"the_level_lies": {"in the gap's lower half": "HSE06, DD-r²SCAN and HISS", "outside the gap": "r²SCAN"}, "the_lower_barrier_on_the_curves_is": {"the hole's": "HSE06, DD-r²SCAN, HISS and r²SCAN"}, "the_electron's_capture_is": {"inverted": "HSE06, DD-r²SCAN, HISS and r²SCAN"}, "the_hole's_capture_is": {"inverted": "HSE06, DD-r²SCAN and HISS", "not inverted": "r²SCAN"}, "range_of_λ_among_the_hybrids_as_percent_of_its_mean": 28}, "atoms_in_HSE06": {"orbital_that_takes_the_carrier": "By Löwdin's projections at x = 0.5 and one k-point, which can make like atoms differ, it has 33% on Si2 (mostly p), 9% on Si4 (mostly p) and 5% on Cd1 (mostly p), and 12% on the half of the atoms that is furthest from the defect.", "bonds_and_near_distances_that_change_most_Å_from_+1_to_0": ["Si2–Cd1 2.592 → 2.474", "Si4–Cd1 2.593 → 2.536", "Si7–Si9 2.360 → 2.331", "Si5–Si4 2.333 → 2.309", "Si8–Si5 2.360 → 2.340", "Si10–Si6 2.360 → 2.340"], "columns": "atom | place at x = 0, in Å from the defect's middle | move to x = 1, in Å | moments at x = 0 and 1, in μB", "nearest_atoms": ["Cd1 | 0.00 0.00 0.00 | -0.03 -0.03 0.06 | 0.44 0.29", "Si1 | -1.50 1.50 -1.50 | 0.05 0.00 0.01 | 0.27 0.27", "Si2 | -1.50 -1.50 1.50 | 0.01 0.01 -0.06 | 0.27 0.03", "Si3 | 1.50 -1.50 -1.50 | 0.00 0.05 0.01 | 0.27 0.27", "Si4 | 1.50 1.50 1.50 | 0.00 0.00 -0.09 | 0.27 0.17", "Si5 | 2.75 2.75 -0.01 | 0.03 0.03 0.00 | 0.04 0.01", "Si6 | 0.01 -2.75 2.75 | -0.05 0.00 0.00 | 0.04 0.02", "Si7 | -2.75 -2.75 -0.01 | -0.03 -0.03 0.04 | 0.04 0.01", "Si8 | 4.11 4.11 1.37 | 0.02 0.02 -0.01 | 0.03 0.01", "Si9 | -4.11 -4.11 1.37 | -0.03 -0.03 0.00 | 0.03 0.00", "Si10 | -1.37 -4.11 4.11 | 0.00 -0.01 0.01 | 0.03 0.01"]}, "curves_in_HSE06": {"columns": "x | Q in u½Å | the cell's energy in eV above its own minimum, of Cd_Si(+1) | of Cd_Si(0). Brackets mark a point that the curve leaves out, as one charge's electrons are changing their state there or before it, and a dash one that wasn't obtained.", "points": ["-5.00 | -7.31 | 2.566 | –", "-3.57 | -5.21 | 1.379 | –", "-2.28 | -3.33 | 0.586 | –", "-1.07 | -1.57 | 0.135 | (0.269)", "0.00 | 0.00 | 0.000 | 0.127", "0.25 | 0.37 | 0.008 | 0.074", "0.50 | 0.73 | 0.030 | 0.033", "0.75 | 1.10 | 0.068 | 0.008", "1.00 | 1.46 | 0.122 | 0.000", "2.01 | 2.94 | (0.490) | 0.151", "3.00 | 4.38 | (1.027) | 0.620", "3.94 | 5.77 | – | 1.422", "4.89 | 7.15 | – | 2.625"]}, "host_crystal": {"primitive_cell_Å": ["0.0000 2.7221 -2.7221", "-2.7221 -2.7221 0.0000", "0.0000 2.7221 2.7221"], "supercell_matrix": [[-3, -6, -3], [-3, 0, 3], [-3, 0, -3]], "nearest_image_Å": 16.3, "means_over_directions_in_HSE06": {"optical_permittivity": 11.22, "static_permittivity": 11.2}, "masses_of_one_band_and_valley_in_HSE06": {"electron": {"density_of_states": 0.32, "harmonic_mean": 0.26}, "hole": {"density_of_states": 0.57, "harmonic_mean": 0.22}}}, "notes_on_the_results": {"notes_with_values_in_HSE06_unless_they_name_another_method": ["Cd_Si(+1) has parallel spins that are shared among several atoms, which a hybrid's single determinant may favour too much.", "In the search for starts Cd_Si(+1) had another spin within 0.1 eV, so its spin is undecided.", "Cd_Si(0) has parallel spins that are shared among several atoms, which a hybrid's single determinant may favour too much.", "In HISS the carrier changes its orbital on the defect between the minima. The curves keep to one orbital, so barriers beyond that change are less sure.", "In r²SCAN the level lies outside the gap, so one of the two charges would give up its carrier to a band."]}, "run_times": ["HSE06 relaxation and search for lower electronic states in our DFT code, 3 runs (216 atoms): 33 to 65 s each on one H100.", "HSE06 in our DFT code: both charges' relaxations, the points of both curves, and the searches for lower electronic states (216 atoms): 325 s on one H100.", "HSE06 relaxation of the perfect supercell, and band edges in the primitive cell, in our DFT code (216 atoms): 23 s on one H200.", "HSE06 electron–phonon couplings with the band edges in our DFT code (216 atoms): 167 s on one H100.", "DD-r²SCAN in our DFT code: both charges' relaxations, the points of both curves, and the searches for lower electronic states (216 atoms): 631 s on one H100.", "DD-r²SCAN relaxation of the perfect supercell, and band edges in the primitive cell, in our DFT code (216 atoms): 20 s on one H200.", "HISS in our DFT code: both charges' relaxations, the points of both curves, and the searches for lower electronic states (216 atoms): 371 s on one H100.", "HISS relaxation of the perfect supercell, and band edges in the primitive cell, in our DFT code (216 atoms): 29 s on one H100.", "r²SCAN in our DFT code: both charges' relaxations, the points of both curves, and the searches for lower electronic states (216 atoms): 3,963 s on 32 vCPUs (AMD EPYC 9755).", "r²SCAN relaxation of the perfect supercell, and band edges in the primitive cell, in our DFT code (216 atoms): 44 s on 32 vCPUs (AMD EPYC)."]}